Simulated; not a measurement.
{"formula": "La2Al3", "space_group": "Fdd2", "property": "orbital make-up of the electronic states", "method": {"name": "r²SCAN, with Löwdin's projections of the states", "program": "our DFT code", "known_error": "In our tests on 61 crystals, our DFT code and VASP agreed within 0.05 eV on a centre and 1 point on a share nine times in ten, but another choice of orbitals often changes a share by 10 to 60% of itself, and typically moves a centre by 0.1 eV, or by 0.3 for an early metal's d and 0.7 for a metal's p."}, "notes": ["Our DFT code projects the states on free atoms' orbitals, made orthogonal by Löwdin's method, and our own script averages over energy, so counts and shares are approximate.", "A shell's centre is the mean energy of the middle 80% of its filled states, over all its element's atoms, and its marks are the means around their 10% and 90% points. Its count includes its share of the bonds, so a formally empty shell has one too.", "Energies are from the Fermi level, and states are counted down to −12 eV, or −17 for La 5d and Al 3p. A shell may have gaps between its marks, so its centre is a mean and needn't be a level. Weight in a distant band can pull a mark far out, and the centre too.", "Densities of states are of both spins, and are converged to about 5%, except beside narrow peaks and in dips. Those at the Fermi level are averaged over about 0.1 eV, so beside a steep edge they take in its tail.", "The rest of the states lies in shells that aren't named, such as most elements' outer s, or in no orbital, as between the atoms. Most metals' empty p shells aren't projected on, so their neighbours' counts and shares take in part of that weight.", "The d shell of La is wide enough to take in part of the neighbours' states, so its weight in the filled states and at the Fermi level can be too high.", "The f shell of La is empty in the free atom, so its count is mixed in from other states, and its weight in the filled states and at the Fermi level depends much on the projection."], "caution": "The crystal's structure or ground state is in some doubt; see the notes after the results.", "structure": {"cell": {"a": 10.39, "b": 16.234, "c": 6.136}, "sites": [["La", "16b", 0.0805, 0.202, 0], ["Al", "8a", 0, 0, 0.2232], ["Al", "16b", 0.0779, 0.1237, 0.4994]], "relaxed_in": "r²SCAN", "starting_structure": "a guess, made by putting other elements into a known structure and scaling its cell"}, "values": {"filled_shells": {"La 5d": {"electrons_per_atom": 2.2, "centre_eV": -1.56, "lower_mark_eV": -4.9, "upper_mark_eV": -0.2}, "La 4f": {"electrons_per_atom": 0.1, "centre_eV": -1.09, "lower_mark_eV": -3.6, "upper_mark_eV": -0.1}, "Al 3p": {"electrons_per_atom": 2.1, "centre_eV": -2.15, "lower_mark_eV": -5.8, "upper_mark_eV": -0.4}}, "states_at_the_fermi_level_per_eV_per_atom": 0.88, "mean_states_per_eV_per_atom_in_ranges_from_the_fermi_level": {"−1.5 to 0 eV": 0.8, "−0.3 to 0 eV": 0.8, "0 to 0.3 eV": 0.81, "0 to 1.5 eV": 0.67}, "shares_at_the_fermi_level_percent": {"La 5d": 54, "Al 3p": 33, "La 4f": 5, "the rest": 9}, "states_at_the_fermi_level_per_eV_per_atom_of_its_element": {"La 5d": 1.18, "La 4f": 0.1, "Al 3p": 0.48}}, "ground_state": {"method": "r²SCAN", "program": "our DFT code", "energy_above_hull_meV_per_atom": 72, "magnetic_order": "none"}, "notes_on_the_results": {"notes": ["Within 1.5 eV of the Fermi level the density of states, per eV and atom and averaged over about 0.1 eV, is highest (1.13) at −1.05 eV. It stays above half of that from −1.73 to −0.83 eV, which reaches beyond those 1.5 eV. Within 1.5 eV of the Fermi level it is lowest (0.38) at +0.80 eV.", "The remaining notes are on the crystal's structure and ground state.", "Another structure of this formula, one from Alexandria in space group Cmce, lies 31 meV per atom below the crystal."]}, "run_times": {"this_property": ["Our DFT code, r²SCAN single point with density of states (10 atoms, 7×7×7 k-mesh, 13×13×13 k-mesh for the density of states): 41 s on 16 vCPUs (AMD EPYC)."]}}